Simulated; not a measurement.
{"formula": "NaNp2F7", "space_group": "C2/m", "property": "effective masses", "method": {"name": "r²SCAN without spin–orbit coupling or phonons, as the bare bands' conductivity masses, averaged over each edge's carriers at 300 K", "program": "The DFT code and BoltzTraP2 26.3.1"}, "notes": ["A carrier's mass is the harmonic mean over directions.", "The distance to the next band is the least at one k-point, among the states within 0.1 eV of the edge.", "The moments are held in their order, which a real crystal may have lost at 300 K. Another order, even of nearly the same energy, can halve or double a heavy mass.", "Values are capped at 50 mₑ. A heavier mass is only rough, and the interpolation's noise can make it far too light.", "In reality an actinide's 5f bands are much changed by spin–orbit coupling and by correlation, which are left out, so the figures for any edge that is made of them are only a rough guide.", "Coordinates of k are in the reciprocal axes of the conventional cell.", "The remaining notes are on the crystal's structure and ground state.", "A partly filled 5f shell has several states in r²SCAN, and a calculation can end in one that is up to 0.1 eV per atom above the lowest, with another gap and another ranking of the magnetic orders. An order of the 5f electrons can distort a crystal far more here than it really does: in our tests it strained a cubic one by 3.5%.", "The ground state's moments on neptunium are the spins alone, without the orbital moments that spin–orbit coupling brings. The real moments on neptunium, and their order, may be quite different, or they may vanish.", "r²SCAN puts the filled 5f levels of neptunium too high and the empty ones too low, so the real gap may be much wider than r²SCAN's, as it was by 1.5 to 2 eV in our tests of three dioxides.", "With spin–orbit coupling a gap in r²SCAN is usually too narrow, so it needn't be nearer the real one than the gap without.", "r²SCAN can choose the wrong magnetic order, or give one to a crystal that really has none."], "caution": "Some of these results are doubtful; see the notes after them.", "values": {"electron_mass_mₑ": 16, "electron_masses_by_direction_mₑ": {"along b": 6.3, "along a": 31, "normal to the ab plane": "over 50"}, "electron_density_of_states_mass_mₑ": 17, "effective_density_of_conduction_states_at_300_K_per_cm3": 1.8e+21, "conduction_bottom_at": "near k = (0, 0.58, 0)", "distance_to_the_next_conduction_band_of_its_spin_eV": 0.13, "hole_mass_mₑ": "over 50", "hole_masses_by_direction_mₑ": {"along a": "over 50", "along b": "over 50", "normal to the ab plane": "over 50"}, "hole_density_of_states_mass_mₑ": 22, "effective_density_of_valence_states_at_300_K_per_cm3": 2.6e+21, "valence_top_at": "Γ", "distance_to_the_next_valence_band_of_its_spin_eV": 0.1}, "structure": {"cell": {"a": 7.114, "b": 4.17, "c": 11.311, "beta": 107.98}, "sites": [["Na", "2a", 0, 0, 0], ["Np", "4i", 0.4723, 0, 0.2881], ["F", "2d", 0, 0.5, 0.5], ["F", "4i", 0.109, 0, 0.2318], ["F", "4i", 0.1752, 0, 0.6706], ["F", "4i", 0.3716, 0, 0.0801]], "relaxed_in": "r²SCAN", "starting_structure": "a calculated one from the Alexandria database"}, "ground_state": {"method": "r²SCAN", "program": "dft", "energy_above_hull_meV_per_atom": 97, "magnetic_order": "antiferromagnetic"}, "notes_on_the_results": {"notes": ["Electrons, whose edge lies at a point near k = (0, 0.58, 0): 6.27 mₑ along b, 31.0 along a and over 2200 normal to the ab plane, with a harmonic mean of 15.6. Their density-of-states mass, with all bands and valleys, is 17.1 mₑ. At the edge's own wavevector, the next band of its spin lies 0.29 eV higher. Among the states within 0.1 eV of the edge, that vertical distance falls to about 0.13 eV.", "Holes, whose edge lies at Γ: 54 mₑ along a, 59 along b and 3700 normal to the ab plane, with a harmonic mean of 84. Their density-of-states mass, with all bands and valleys, is 22.1 mₑ. At the edge's own wavevector, the next band of its spin lies 0.20 eV lower. Among the states within 0.1 eV of the edge, that vertical distance falls to about 0.10 eV.", "HSE06 puts the conduction bottom at Γ, so the electrons' masses may differ from these.", "The gap of these bands, 1.81 eV, is well under HSE06's, 3.36, so their edges may be other states than the real ones, or have other shapes.", "The remaining notes are on the crystal's structure and ground state.", "The crystal's relaxation began in space group R-3m with 10 atoms in the primitive cell, and didn't keep that symmetry."], "on_the_method": {"known_error": "We have no test on magnets or on bands as narrow as its electrons' and holes', whose masses depend strongly on the functional, and whose real carriers often hop as small polarons."}}, "run_times": {"this_property": ["r²SCAN single point with band energies, 6 runs (10 atoms, 243 k-points, spin-polarised): from 65 s (bands at 1 k-point) to 1.9 min (bands at 320 k-points) on 16 vCPUs (Intel Xeon), summing to 8.7 min.", "BoltzTraP2, band interpolation and Boltzmann transport (10 atoms, 16 bands, 143 irreducible k-points): 10 s on 4 vCPUs (AMD EPYC).", "Together these used 2.3 vCPU-hours."]}}